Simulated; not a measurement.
{"material": "amorphous SiO₂/largely crystalline HfO₂ with an oxide layer of 50% Na and 50% Ti", "family": "dipole layers between amorphous silica and largely crystalline hafnia", "design": {"dopant": "Ti", "codopant": "Na", "share": 50}, "added_cations_1e14_per_cm2": {"Na": 3.63, "Ti": 3.63}, "method": "Learned potentials made this structure. NEP89 quenched the two films, and PET-MAD relaxed them, and then, with every mass set to 25 u, melted the middle of the stack at 5000 K, held it at 3200 K for 4.5 ps, cooled it to 1400 K in 9 ps and then to 100 K, and relaxed it. r²SCAN at 500 eV (PAW, Γ point, dipole correction) then relaxed it for up to 12 steps, towards 0.12 eV/Å. Atoms tagged 0 stayed where the potentials put them, and those tagged 2 moved as one body. The undoped stacks' and crystalline oxides' values were calculated beforehand in the DFT code, with the same PAW files. A threshold shift is the vacuum step of a blank, which is the same stack with a layer of HfO₂, less this stack's.", "check_against_measurements": "This method missed its check: for six elements, differences between mean shifts were 0.32 V off, where 0.25 was allowed and predicting no change gives 0.44. That supports a large change's direction, and not its size. The other quantities are unchecked. No measured shift was compared for Na. Measured with Ti alone, in other stacks: about +0.25 V for 1 nm of its oxide (Maeng et al., Applied Physics Letters 96, 082905, 2010).", "limits": "There is no silicon channel, gate metal or fixed charge, and the layer was put at the interface by hand. The potentials have no explicit long-range electrostatics. PET-MAD's energies favour large dipoles more than r²SCAN's do, so it probably exaggerates differences between layers. The slab's free faces can set its gap. The melt's height is fixed by an assumed volume for each oxide, which the added thickness mostly repeats.", "note": "This is one small glass. Its step scatters from glass to glass by 0.6 to 1.2 V, depending on the layer, so only the mean of many is a prediction. A state's shares are as the DFT code divides it among the atoms, and another division would give other shares.", "zero_of_the_shifts": "The blank only adds HfO₂ to HfO₂, which should shift nothing, yet its vacuum step lies 0.26 ± 0.05 V from that of the stack with no layer, for an unknown cause. So the zero of these shifts is unsure by about that much, and those from the blank were mostly more negative than the measured ones.", "threshold_shift_of_all_cells_V": {"mean": -0.97, "standard_error": 0.075, "cells": 127, "mean_from_the_stack_with_no_layer": -0.704}, "r2SCAN": {"vacuum_step_hafnia_less_silica_eV": 0.369, "slab_gap_eV": 2.836, "highest_filled_state_shares": {"O": 0.95, "Si": 0.0, "Hf": 0.05, "Na": 0.0, "Ti": 0.0}, "lowest_empty_state_shares": {"O": 0.21, "Si": 0.02, "Hf": 0.0, "Na": 0.0, "Ti": 0.76}, "threshold_shift_V": -1.103, "largest_force_left_eV_per_angstrom": 0.09, "dopants": {"Na": {"effective_coordination_number": 4.27, "oxygen_bond_angstrom": 2.408, "share_of_its_oxygens_on_Si": 0.53, "share_of_its_oxygens_on_Hf": 0.41}, "Ti": {"effective_coordination_number": 3.8, "oxygen_bond_angstrom": 1.826, "share_of_its_oxygens_on_Si": 0.67, "share_of_its_oxygens_on_Hf": 0.2}}, "Si_O_Si_bridges": 42, "oxygens_on_one_Si": 12, "O_O_bonds": 0}, "structure_from_the_learned_potentials": {"cell_angstrom": [10.5, 10.5, 29.0], "elements": "O O Si O O O O O O O Si O O O Si Si O O Si Si O O Si Si O O Si O Si Si O Si Si Si Si Si O Si Si O Si O Si O O O O O Si O O O O O O Si O O O O O O O Si O O Si O O O O O O Hf Hf Hf O O O Hf O O O O O Hf O O O Hf Hf Hf O O O Hf O O O O O Hf O O O O O O O Hf O O O O Hf O Hf O O Hf Hf O O O Hf O O O O O Hf O Hf Hf Hf Hf O Hf O O O Hf O Hf Na Na Ti Na Na O O O O O O O O Ti O Ti Ti O", "tags": "101000101101001011110110100000111000111111111010111100001000001000010111221122212111221111121222212112122121221211111212211122222221111211122221111111111111111111", "positions_angstrom": [[3.666, 6.641, 11.004], [10.096, 2.97, 6.288], [0.973, 4.094, 12.821], [10.276, 7.886, 8.411], [8.275, 9.634, 7.767], [0.673, 5.413, 7.529], [8.182, 3.982, 10.644], [6.567, 9.819, 5.622], [1.242, 6.294, 9.964], [1.491, 2.94, 13.85], [7.968, 6.648, 6.636], [7.319, 7.355, 13.14], [10.433, 0.871, 7.832], [6.603, 4.826, 8.629], [5.361, 10.173, 12.842], [10.237, 1.318, 6.277], [2.94, 1.016, 16.142], [3.548, 2.192, 11.295], [5.077, 2.354, 11.833], [2.468, 5.573, 10.757], [8.426, 7.992, 5.781], [0.14, 3.699, 11.441], [6.611, 5.934, 12.742], [3.906, 7.888, 8.187], [2.226, 4.932, 12.209], [9.047, 0.356, 5.653], [1.273, 0.52, 8.663], [5.052, 3.951, 6.807], [8.095, 9.594, 6.155], [8.754, 8.41, 8.719], [6.452, 5.869, 11.128], [3.803, 8.249, 11.141], [3.102, 2.742, 9.841], [2.573, 0.771, 6.123], [4.541, 2.48, 7.258], [5.128, 10.182, 6.288], [0.675, 10.136, 9.877], [7.989, 4.138, 14.743], [10.414, 0.45, 11.117], [9.516, 9.992, 12.07], [6.745, 4.534, 10.23], [2.521, 8.892, 11.832], [5.141, 4.104, 14.438], [2.898, 4.335, 9.791], [5.291, 5.523, 13.593], [2.347, 10.496, 7.559], [0.199, 5.212, 13.708], [4.578, 6.407, 8.038], [9.561, 3.251, 10.297], [9.481, 1.627, 10.46], [5.146, 8.83, 11.887], [5.762, 3.393, 10.817], [7.896, 7.128, 8.206], [5.435, 1.147, 6.97], [3.135, 2.264, 6.462], [9.962, 4.317, 7.25], [5.075, 2.909, 13.332], [4.354, 2.448, 8.864], [2.32, 7.533, 7.948], [6.473, 6.124, 6.279], [8.878, 5.3, 6.526], [1.109, 0.936, 5.442], [4.116, 8.697, 9.581], [0.96, 6.769, 8.423], [9.624, 3.639, 8.697], [4.681, 8.892, 7.173], [5.628, 5.337, 7.43], [1.829, 1.916, 9.303], [3.78, 10.468, 5.364], [1.09, 1.027, 12.027], [8.627, 5.535, 15.354], [8.205, 8.737, 10.191], [5.73, 5.723, 21.626], [6.985, 2.221, 23.207], [7.814, 8.978, 15.124], [5.764, 2.354, 19.416], [8.454, 5.725, 21.812], [5.731, 2.221, 21.625], [5.693, 0.472, 23.582], [3.253, 7.464, 18.406], [5.692, 7.478, 23.581], [1.88, 0.679, 19.265], [9.886, 4.004, 20.026], [7.694, 9.501, 18.936], [0.438, 3.973, 23.574], [9.57, 7.473, 22.1], [9.452, 8.095, 14.315], [8.618, 0.0, 15.977], [4.411, 4.044, 19.974], [3.419, 0.336, 17.994], [0.748, 9.293, 19.468], [6.988, 9.22, 23.207], [9.849, 0.466, 19.944], [3.206, 2.224, 21.821], [5.734, 9.218, 21.624], [9.568, 3.973, 22.099], [0.439, 0.472, 23.574], [7.0, 7.18, 19.394], [8.455, 9.222, 21.813], [2.045, 5.918, 17.865], [9.982, 2.05, 17.838], [4.318, 7.476, 22.112], [1.824, 7.516, 19.812], [8.135, 7.471, 23.63], [2.88, 3.973, 23.634], [2.162, 9.104, 17.828], [5.692, 3.975, 23.582], [3.883, 3.942, 15.419], [8.133, 3.973, 23.626], [1.73, 9.222, 23.207], [9.76, 5.999, 17.979], [0.438, 7.473, 23.574], [1.768, 3.363, 16.791], [9.996, 9.159, 17.897], [5.854, 5.565, 19.534], [7.016, 1.417, 18.275], [0.473, 2.322, 19.505], [0.481, 5.717, 21.618], [4.218, 2.319, 18.07], [1.732, 5.721, 23.206], [6.987, 5.723, 23.207], [4.531, 7.488, 20.011], [4.774, 0.397, 19.874], [7.479, 7.858, 16.618], [9.569, 0.474, 22.101], [3.203, 9.226, 21.821], [2.879, 0.474, 23.636], [3.204, 5.725, 21.82], [0.478, 2.221, 21.619], [8.135, 0.472, 23.629], [4.319, 0.474, 22.112], [9.829, 7.561, 20.019], [8.72, 0.511, 17.944], [8.621, 7.618, 18.281], [5.892, 9.091, 19.517], [4.32, 3.975, 22.11], [6.482, 3.929, 15.309], [3.235, 4.185, 18.072], [6.908, 3.993, 19.235], [0.48, 9.218, 21.619], [8.451, 2.222, 21.813], [1.732, 2.222, 23.206], [2.878, 7.473, 23.634], [0.565, 5.735, 19.446], [9.971, 1.098, 14.322], [0.715, 8.853, 16.018], [2.522, 2.616, 15.422], [6.248, 10.124, 9.784], [10.012, 4.05, 16.686], [5.798, 0.881, 11.754], [1.257, 10.026, 14.314], [1.806, 3.908, 19.422], [4.58, 5.784, 17.961], [8.961, 2.942, 14.817], [9.614, 6.969, 11.893], [4.662, 9.127, 17.918], [7.797, 4.857, 13.184], [8.654, 8.35, 11.976], [3.979, 0.161, 13.479], [9.294, 6.313, 13.82], [2.196, 10.355, 12.974], [6.562, 9.889, 13.84]]}, "structure_after_r2SCAN": {"cell_angstrom": [10.5, 10.5, 29.0], "elements": "O O Si O O O O O O O Si O O O Si Si O O Si Si O O Si Si O O Si O Si Si O Si Si Si Si Si O Si Si O Si O Si O O O O O Si O O O O O O Si O O O O O O O Si O O Si O O O O O O Hf Hf Hf O O O Hf O O O O O Hf O O O Hf Hf Hf O O O Hf O O O O O Hf O O O O O O O Hf O O O O Hf O Hf O O Hf Hf O O O Hf O O O O O Hf O Hf Hf Hf Hf O Hf O O O Hf O Hf Na Na Ti Na Na O O O O O O O O Ti O Ti Ti O", "tags": "101000101101001011110110100000111000111111111010111100001000001000010111221122212111221111121222212112122121221211111212211122222221111211122221111111111111111111", "positions_angstrom": [[3.747, 6.629, 10.902], [10.096, 2.97, 6.288], [0.884, 4.353, 12.841], [10.276, 7.886, 8.411], [8.275, 9.634, 7.767], [0.673, 5.413, 7.529], [8.087, 3.768, 10.604], [6.567, 9.819, 5.622], [1.244, 6.337, 9.967], [1.406, 3.194, 13.851], [7.968, 6.648, 6.636], [7.329, 7.385, 13.2], [10.433, 0.871, 7.832], [6.603, 4.826, 8.629], [5.51, 10.184, 12.662], [10.237, 1.318, 6.277], [2.565, 1.552, 16.238], [3.499, 2.239, 11.29], [5.041, 2.403, 11.779], [2.487, 5.612, 10.73], [8.426, 7.992, 5.781], [0.06, 3.909, 11.464], [6.747, 5.962, 12.681], [3.906, 7.888, 8.187], [2.201, 5.066, 12.199], [9.047, 0.356, 5.653], [1.273, 0.52, 8.663], [5.052, 3.951, 6.807], [8.095, 9.594, 6.155], [8.754, 8.41, 8.719], [6.656, 5.944, 11.055], [3.874, 8.232, 11.114], [3.084, 2.767, 9.823], [2.573, 0.771, 6.123], [4.541, 2.48, 7.258], [5.128, 10.182, 6.288], [0.77, 10.156, 9.931], [8.101, 4.266, 14.677], [10.566, 0.472, 11.214], [9.511, 10.115, 12.085], [6.749, 4.546, 10.223], [2.639, 8.823, 11.917], [5.238, 4.112, 14.314], [2.856, 4.355, 9.763], [5.385, 5.476, 13.4], [2.347, 10.496, 7.559], [0.186, 5.54, 13.693], [4.578, 6.407, 8.038], [9.582, 3.281, 10.318], [9.723, 1.682, 10.515], [5.275, 8.824, 11.741], [5.624, 3.564, 10.831], [7.896, 7.128, 8.206], [5.435, 1.147, 6.97], [3.135, 2.264, 6.462], [9.962, 4.317, 7.25], [5.131, 2.83, 13.308], [4.354, 2.448, 8.864], [2.32, 7.533, 7.948], [6.473, 6.124, 6.279], [8.878, 5.3, 6.526], [1.109, 0.936, 5.442], [4.077, 8.738, 9.555], [0.96, 6.769, 8.423], [9.624, 3.639, 8.697], [4.681, 8.892, 7.173], [5.628, 5.337, 7.43], [1.827, 1.94, 9.259], [3.78, 10.468, 5.364], [1.232, 0.898, 12.22], [8.533, 5.729, 15.329], [8.165, 8.825, 10.152], [5.376, 6.404, 21.745], [6.631, 2.902, 23.327], [7.792, 9.399, 15.183], [5.433, 3.017, 19.519], [8.1, 6.406, 21.932], [5.377, 2.903, 21.745], [5.339, 1.153, 23.702], [2.912, 8.135, 18.562], [5.338, 8.159, 23.701], [1.524, 1.356, 19.399], [9.525, 4.68, 20.131], [7.329, 10.145, 18.94], [0.084, 4.655, 23.693], [9.216, 8.154, 22.22], [9.4, 8.354, 14.592], [8.358, 0.515, 16.024], [4.052, 4.711, 20.091], [3.066, 0.989, 18.142], [0.394, 9.959, 19.588], [6.634, 9.901, 23.327], [9.468, 1.123, 20.028], [2.852, 2.905, 21.941], [5.38, 9.899, 21.743], [9.214, 4.654, 22.219], [0.085, 1.154, 23.694], [6.647, 7.853, 19.498], [8.101, 9.903, 21.933], [1.695, 6.601, 18.012], [9.696, 2.675, 17.905], [3.964, 8.157, 22.231], [1.477, 8.189, 19.956], [7.781, 8.152, 23.75], [2.526, 4.654, 23.753], [1.822, 9.771, 17.993], [5.338, 4.657, 23.702], [3.952, 4.142, 15.239], [7.779, 4.654, 23.745], [1.376, 9.903, 23.327], [9.458, 6.679, 18.048], [0.084, 8.154, 23.694], [1.688, 4.178, 16.69], [9.677, 9.783, 17.994], [5.504, 6.24, 19.664], [6.718, 2.091, 18.396], [0.076, 2.966, 19.636], [0.127, 6.398, 21.737], [3.886, 2.98, 18.155], [1.378, 6.402, 23.325], [6.633, 6.404, 23.326], [4.196, 8.165, 20.137], [4.429, 1.076, 19.979], [7.226, 8.355, 16.641], [9.215, 1.155, 22.221], [2.849, 9.907, 21.941], [2.525, 1.155, 23.756], [2.85, 6.406, 21.939], [0.124, 2.902, 21.739], [7.781, 1.153, 23.748], [3.965, 1.155, 22.232], [9.468, 8.217, 20.126], [8.399, 1.152, 17.993], [8.277, 8.267, 18.393], [5.557, 9.76, 19.638], [3.966, 4.657, 22.23], [6.588, 3.922, 15.164], [2.9, 4.854, 18.226], [6.547, 4.67, 19.351], [0.126, 9.9, 21.739], [8.097, 2.904, 21.933], [1.378, 2.904, 23.325], [2.524, 8.155, 23.754], [0.199, 6.401, 19.562], [10.274, 1.322, 14.572], [0.548, 8.834, 16.281], [2.398, 3.16, 15.461], [6.207, 10.169, 9.615], [9.92, 4.667, 16.806], [5.748, 0.931, 11.566], [1.495, 9.79, 14.5], [1.409, 4.525, 19.461], [4.23, 6.45, 18.085], [9.183, 3.178, 14.815], [9.547, 7.322, 12.022], [4.321, 9.795, 18.053], [7.943, 4.917, 13.107], [8.458, 8.621, 11.989], [4.222, 0.021, 13.536], [9.264, 6.647, 13.911], [2.371, 10.224, 13.155], [6.924, 9.936, 13.385]]}, "run_times": ["melt and quench of 2 cells with the learned potential PET-MAD, 64 runs (162 atoms): 1,758 to 5,861 s each on 4 vCPUs (AMD EPYC, Intel Xeon).", "r²SCAN relaxation, 127 runs (162 atoms): 90 to 885 s each on 16 vCPUs (AMD EPYC, Intel Xeon).", "HSE06 single point, 4 runs (162 atoms): 445 to 780 s each on 16 vCPUs (AMD EPYC, Intel Xeon)."]}